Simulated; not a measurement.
{"formula": "BaNiF4", "space_group": "Cmc2_1", "property": "surface energy and band edges", "of": {"face": "(1 1 0)", "termination": "F, with Ni at 0.25 Å beneath it as cut"}, "method": {"name": "r²SCAN+U (U = 2.4 eV on Ni) on a slab, with HSE06 for the band edges that are marked so", "program": "dft", "known_error": "Magnets with a gap are untested, and on ten faces of other crystals ionisation energies were on average 0.8 eV too low in r²SCAN and 0.4 eV off in HSE06, and up to 1.7 and 1.1 too low. No slab in those tests had a U."}, "notes": ["The slab was started in the crystal's magnetic order, and no other was tried at the face.", "The band edges are the crystal's own, and leave out the face's states in the gap.", "The moments are sizes, for each element's outermost atoms, however deep those lie. Each is within a sphere whose radius is about 0.4 of its atom's shortest bond, so a change in that bond at the face changes the value by that alone.", "The cut breaks 13.7 Ba–F (2.62 to 2.84 Å) and 9.2 Ni–F (1.98 to 2.09 Å) bonds per nm², for the two new faces together.", "With a U, the d or f electrons at a face may have several states, and no other was sought.", "The slab is bare and stoichiometric. A learned potential (PET-OMat) chose its cut and starting positions, from which r²SCAN+U relaxed it, with its middle held. A reconstruction may have been missed.", "The remaining notes are on the crystal's structure and ground state.", "In our tests on five chlorides and bromides, the gap in r²SCAN with a U was up to 1.5 eV too narrow. We have tested no fluoride, whose gap may be several eV too narrow.", "r²SCAN+U can choose the wrong magnetic order, or give one to a crystal that really has none."], "caution": "Some of these results are doubtful; see the notes after them.", "values": {"surface_energy_J_per_m2": 0.74, "ionisation_energy_eV": 7.11, "electron_affinity_eV": 2.11, "ionisation_energy_hse06_eV": 7.72, "electron_affinity_hse06_eV": 1.55, "gap_at_face_eV": 3.99, "empty_surface_states_below_conduction_bottom_eV": 1.0, "tensile_surface_stress_averaged_over_directions_N_per_m": 0.7, "outer_atoms_move_out_from_slab_middle_A": {"F": 0.29}, "moment_within_spheres_of_topmost_atoms_μB": {"Ni": 1.67}, "their_moment_within_spheres_in_the_crystal_μB": {"Ni": 1.73}}, "structure": {"cell": {"a": 4.171, "b": 14.468, "c": 5.801}, "sites": [["Ba", "4a", 0, 0.1453, 0], ["Ni", "4a", 0, 0.4117, 0.0376], ["F", "4a", 0, 0.0803, 0.542], ["F", "4a", 0, 0.3014, 0.2375], ["F", "4a", 0, 0.3318, 0.7663], ["F", "4a", 0, 0.4739, 0.3517]], "relaxed_in": "r²SCAN+U (U = 2.4 eV on Ni)", "starting_structure": "a measured one from the Crystallography Open Database", "slab": {"atoms": 72, "thickness_A": 24.0, "surface_cell": {"a": 5.8, "b": 7.53, "gamma": 90.0}}}, "ground_state": {"method": "r²SCAN+U", "program": "dft", "energy_above_hull_meV_per_atom": 2, "magnetic_order": "antiferromagnetic"}, "notes_on_the_results": {"notes": ["Relaxing moves F atoms by up to 2.3 Å, so the values are of a face that has rearranged, and may no longer end as it was cut.", "Another cut of this face gives 0.66 J/m²."]}, "run_times": {"this_property": ["The learned potential PET-OMat, first guess at the structure, which DFT may not use (24 atoms): 9 s on 4 vCPUs (AMD EPYC).", "The learned potential PET-OMat, screening and relaxations of candidate slabs, 5 runs: from 12 s (at most 96 atoms) to 4.6 min (at most 96 atoms, 11 faces) on 16 vCPUs (AMD EPYC), summing to 11 min.", "r²SCAN+U relaxation in a fixed cell, 10 runs (spin-polarised, cell with vacuum): from 45 s (48 atoms, 6 k-points, 5 steps) to 12 min (192 atoms, 3 k-points, 7 steps) on 16 vCPUs, summing to 46 min.", "r²SCAN+U single point, 18 runs (spin-polarised): from 17 s (24 atoms, 36 k-points) to 8.3 min (192 atoms, 4 k-points, cell with vacuum) on 16 vCPUs (AMD EPYC), summing to 36 min.", "r²SCAN+U single point with band energies, 5 runs (spin-polarised, cell with vacuum): from 4.3 min (72 atoms, 12 k-points, bands at 22 k-points) to 26 min (192 atoms, 4 k-points, bands at 13 k-points) on 16 vCPUs (AMD EPYC), summing to 62 min.", "r²SCAN+U single point with band energies, 2 runs (24 atoms, bands at 1 k-point, spin-polarised): 29 s (18 k-points) and 33 s (24 k-points) on 4 vCPUs (AMD EPYC).", "HSE06 single point with band energies (24 atoms, 18 k-points, bands at 3 k-points, spin-polarised): 62 s on 16 vCPUs (AMD EPYC).", "HSE06 single point, 3 runs (48 atoms, 6 k-points, spin-polarised, cell with vacuum): 47 to 54 min each on 16 vCPUs (AMD EPYC), summing to 2.5 h.", "HSE06 single point, out of memory, 2 runs (120 atoms, 3 k-points, spin-polarised, cell with vacuum): 15 to 22 s each on 16 vCPUs (AMD EPYC).", "Together these used 82 vCPU-hours.", "These runs were for 5 cuts of its faces together."]}}